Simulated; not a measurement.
{"material": "amorphous Sn₄₄Si₂₉Zn₁₅In₁₂ oxide", "family": "amorphous oxide semiconductors", "design": {"base": "Sn", "second": "Zn", "second_percent": 15, "third": "In", "third_percent": 12, "fourth": "Si", "fourth_percent": 29}, "nominal_atomic_percent": {"In": 4.3, "O": 64.16, "Si": 10.39, "Sn": 15.77, "Zn": 5.38}, "method": "The learned potential PET-MAD-S 1.6 cooled 6 melts of about 100 atoms (starting temperature 3700 to 3800 K) at 82 to 85 K/ps, with its pressure corrected to DFT's, to 45% of their starting temperature, and then to 300 K in a few ps. r²SCAN+rVV10 then relaxed each glass's atoms and volume at 0 K. Springs kept the hot anions from pairing. So fast a quench leaves more disorder than a real glass has, and the composition may really crystallise or unmix. VASP then calculated the cells in r²SCAN+rVV10 at one k-point, without spin. A cell counts as relaxed if no force is over 0.15 eV/Å. A learned potential proposes how the ions follow a strain or a field, and directions in which it slides are pinned. That can leave one cell's modulus a fifth too high. The moduli are Voigt's averages, an upper bound. Neighbours are counted within 1.32 times the cation's usual distance to its three nearest anions, and their means are over the cations. The mean bond length averages each kind of bond's median. The formation energy is from the elements' crystals and molecules, whose runs had their own cutoff and k-meshes, with no correction. The electrons' responses are plain r²SCAN's. ε∞ is from our DFT code, by perturbation theory on a 3×3×3 mesh, with the cells as VASP had relaxed them. The ions' part of κ is VASP's, with Born charges from a finite field at one k-point. The spectrum is VASP's, of independent electrons on a 3×3×3 mesh, with the empty bands raised by HSE06's shift. Tauc's line is fitted where α is 30,000 to 200,000 per cm, and no gap is given where it ends well below the cells' lowest transitions. The index is at 633 nm, from our DFT code's ε∞, with that spectrum's dispersion.", "check_against_measurements": {"summary": "Against measurements on dense films and bulk glasses of oxides and oxynitrides, this method's mean error, and its root-mean-square error in a change, were: density 1% low and 5% (45 cases); Young's modulus 18% low and 21% (29 cases); index 1% high and 3% (34 cases); dielectric constant κ 3% low and 37% (76 cases); Tauc gap 13% low and 23% (31 cases, and 1 with no value). Over amorphous materials of all sorts, they were 1% high and 2% for 50 bond lengths, and 1% high and 13% for 53 coordination numbers. No formation energy or thermal conductivity was compared. Those cases had ε∞ from VASP's finite field at one k-point, so the index and κ with our DFT code's ε∞ haven't been compared with measurements.", "properties": {"density": {"bar": "met", "least_change_taken_as_resolved": "12%"}, "Young's modulus": {"bar": "missed, with an error in a change of 21% (23% among films), against a bar of 11% and 64% for predicting no change", "least_change_taken_as_resolved": "26%"}, "refractive index": {"bar": "missed, with an error in a change of 4.1% among films, against a bar of 3.5% and 19% for predicting no change", "least_change_taken_as_resolved": "7%"}, "dielectric constant κ": {"bar": "missed, with an error in a change of 37% (45% among films), against a bar of 15% and 90% for predicting no change", "least_change_taken_as_resolved": "57%"}, "mean bond length": {"bar": "missed, with an error in a change of 2.7% among films, against a bar of 2% and 22% for predicting no change", "least_change_taken_as_resolved": "4%"}, "mean coordination number": {"bar": "missed, with an error in a change of 13% (15% among films), against a bar of 10% and 69% for predicting no change", "least_change_taken_as_resolved": "17%"}}}, "density_g_per_cm3": {"mean": 5.281, "standard_error": 0.093, "cells": 6}, "youngs_modulus_gpa": {"mean": 98.827, "standard_error": 6.307, "cells": 6}, "refractive_index": {"mean": 1.941, "standard_error": 0.022, "cells": 4}, "static_dielectric_constant": {"mean": 12.285, "standard_error": 0.936, "cells": 4}, "mean_coordination": {"mean": 5.102, "standard_error": 0.042, "cells": 6}, "mean_bond_length_angstrom": {"mean": 1.966, "standard_error": 0.004, "cells": 6}, "formation_energy_ev_per_atom": {"mean": -2.077, "standard_error": 0.008, "cells": 6}, "reuss_lower_bound_on_youngs_modulus_gpa": 77.736, "neighbours": {"In": {"O": {"number": 5.923, "median_distance_angstrom": 2.168}}, "O": {"In": {"number": 0.398, "median_distance_angstrom": 2.168}, "Si": {"number": 0.669, "median_distance_angstrom": 1.635}, "Sn": {"number": 1.401, "median_distance_angstrom": 2.056}, "Zn": {"number": 0.38, "median_distance_angstrom": 2.008}}, "Si": {"O": {"number": 4.111, "median_distance_angstrom": 1.635}}, "Sn": {"O": {"number": 5.705, "median_distance_angstrom": 2.056}}, "Zn": {"O": {"number": 4.594, "median_distance_angstrom": 2.008}}}, "notes_on_the_results": {"remarks": ["HSE06's highest filled and lowest empty levels at Γ, which may be a defect's, lie 2.93, 2.79, 2.79, 2.80 eV apart in the cells. It puts the six levels on each side of the gap 1.18 eV further apart, on average, than r²SCAN does.", "No Tauc gap is given, since the fitted line ends below the cells' lowest transitions.", "The cells' own indices are 1.955, 1.966, 1.967, 1.872, and those cells' mean density is 5.314 g/cm³."]}, "run_times": ["r²SCAN response to a field in our DFT code, 4 runs (98 to 103 atoms): 23 to 34 s each on one H100."]}